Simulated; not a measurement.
{"formula": "AmAtF", "space_group": "P4/nmm", "property": "altermagnetism and spin splitting", "method": {"name": "r²SCAN+rVV10", "program": "dft", "known_error": "Its classing of a given order agreed with a second analysis for all 137 antiferromagnets in our tests, so it is as sure as the calculated order and structure."}, "notes": ["In the calculated order, spins are opposed in half of the Am–Am pairs at 4.08 Å and in all at 4.24 Å. The real crystal's pattern can be another.", "The values leave out spin–orbit coupling.", "The remaining notes are on the crystal's structure and ground state.", "Nearly all the compounds of Am and At from which the hull is built are copies of like elements' compounds, so a missing competing phase is likelier than usual.", "Spin–orbit coupling, left out unless a result names it, is strong in At. In our r²SCAN tests it raised four astatides' formation energies by 0.2 eV per At atom, lowered KAtF₄'s by as much, and narrowed the astatides' gaps by up to 0.9 eV.", "A partly filled 5f shell has several states in r²SCAN, and a calculation can end in one that is up to 0.1 eV per atom above the lowest, with another gap and another ranking of the magnetic orders. In our tests against measurement, r²SCAN bound trivalent americium too weakly, by about 0.8 eV for each Am atom, and tetravalent by 0.4. So it can make americium divalent where it really isn't.", "The moments on americium are the spins alone, without the orbital moment. In trivalent americium, the usual kind, the orbital moment cancels the spin, so americium may really have no moment.", "r²SCAN puts the filled 5f levels of americium too high and the empty ones too low, so the real gap may be much wider than r²SCAN's.", "The ground state's two gaps alone don't show whether spin–orbit coupling has inverted the bands.", "With spin–orbit coupling a gap in r²SCAN+rVV10 is usually too narrow, unless the bands are inverted, so it needn't be nearer the real one than the gap without.", "r²SCAN+rVV10 can choose the wrong magnetic order, or give one to a crystal that really has none."], "values": {"is_altermagnet": false, "largest_spin_moment_within_a_sphere_μB": 6.3}, "structure": {"origin_choice": 2, "cell": {"a": 4.239, "c": 9.155}, "sites": [["Am", "2c", 0.25, 0.25, 0.1511], ["At", "2c", 0.25, 0.25, 0.6676], ["F", "2a", 0.75, 0.25, 0]], "relaxed_in": "r²SCAN+rVV10", "starting_structure": "a guess, made by putting other elements into another crystal's structure, with its cell estimated from like compounds, by learned potentials and a fit to DFT's volumes"}, "ground_state": {"method": "r²SCAN+rVV10", "program": "dft", "energy_above_hull_meV_per_atom": 0, "magnetic_order": "antiferromagnetic"}, "notes_on_the_results": {"notes": ["It isn't an altermagnet, since a translation takes one spin's atoms to the other's, which makes the two spins' bands the same at every k-point. None of the orders that were searched is one."]}}